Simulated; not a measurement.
{"formula": "Ca4ZnGa3", "space_group": "Pmm2", "property": "Bader charges", "method": {"name": "r²SCAN, with Bader's analysis of the density", "program": "our DFT code", "known_error": "In our tests on over 100 crystals, our DFT code's and VASP's mean charges of an element differed by 0.01 e in the median, and by about 0.3 e at most, in perchlorates, where our DFT code's match a calculation with all the electrons."}, "notes": ["Sites are numbered by element in the order of the structure's list, and are given only where an element's atoms differ by 0.05 e or more.", "A Bader charge is not an oxidation state: in a salt it's usually smaller, and in an alloy it also counts how the atoms share the space.", "Our own script averages the atoms' charges, and gives any maximum of the density on a bond between two like atoms of a non-metal or metalloid to those atoms.", "Electrons between the atoms, as in an electride, count as an atom's unless the density has a maximum there."], "values": {"mean_charges_e": {"Ca": 1.33, "Zn": -1.19, "Ga": -1.37}, "charges_of_unlike_sites_e": {"Ga1": -1.41, "Ga2": -1.35, "Ga3": -1.36}, "mean_basin_volumes_Å3": {"Ca": 16.2, "Zn": 33.7, "Ga": 35.9}}, "structure": {"cell": {"a": 4.058, "b": 4.434, "c": 11.458}, "sites": [["Ca", "1a", 0, 0, 0], ["Ca", "1b", 0, 0.5, 0.2904], ["Ca", "1c", 0.5, 0, 0.4987], ["Ca", "1d", 0.5, 0.5, 0.7903], ["Zn", "1a", 0, 0, 0.7021], ["Ga", "1b", 0, 0.5, 0.5823], ["Ga", "1c", 0.5, 0, 0.213], ["Ga", "1d", 0.5, 0.5, 0.077]], "relaxed_in": "r²SCAN", "starting_structure": "a calculated one from the Alexandria database"}, "ground_state": {"method": "r²SCAN", "program": "our DFT code", "energy_above_hull_meV_per_atom": 18, "magnetic_order": "none"}, "run_times": {"this_property": ["Our DFT code, r²SCAN single point with Bader charges (8 atoms, 432 k-points): 49 s on 4 vCPUs (AMD EPYC)."]}}